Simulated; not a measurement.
{"formula": "C13H8Cl4N2", "space_group": "P-1", "property": "effective masses", "method": {"name": "r²SCAN+rVV10 without spin–orbit coupling or phonons, as the bare bands' conductivity masses, averaged over each edge's carriers at 300 K", "program": "The DFT code and BoltzTraP2 26.3.1"}, "notes": ["A carrier's mass is the harmonic mean over directions.", "The distance to the next band is the least at one k-point, among the states within 0.1 eV of the edge.", "Coordinates of k are in the reciprocal axes of the conventional cell.", "The remaining notes are on the crystal's structure and ground state.", "In a crystal of molecules, the gap in r²SCAN+rVV10 was typically 35 to 45% narrower than by G₀W₀ in our tests."], "values": {"electron_mass_mₑ": 4.7, "electron_masses_by_direction_mₑ": {"at 12° from a": 2.5, "at 7° from b": 6.5, "at 9° from the normal to the ab plane": 13}, "electron_density_of_states_mass_mₑ": 4.5, "effective_density_of_conduction_states_at_300_K_per_cm3": 2.4e+20, "conduction_bottom_at": "zone-boundary point k = (0.5, 0.5, 0.5)", "distance_to_the_next_conduction_band_eV": 0.08, "hole_mass_mₑ": 4.1, "hole_masses_by_direction_mₑ": {"at 11° from c": 1.7, "at 13° from [1−10]": 7.0, "at 21° from [110]": 44}, "hole_density_of_states_mass_mₑ": 4.6, "effective_density_of_valence_states_at_300_K_per_cm3": 2.5e+20, "valence_top_at": "zone-boundary point k = (0, 0.5, 0.5)", "distance_to_the_next_valence_band_eV": 0.17}, "structure": {"cell": {"a": 7.87, "b": 9.132, "c": 10.421, "alpha": 77.06, "beta": 72.23, "gamma": 74.44}, "sites": [["C", "2i", 0.0309, 0.19, 0.1138], ["C", "2i", 0.0416, 0.2226, 0.9756], ["C", "2i", 0.1415, 0.0558, 0.1639], ["C", "2i", 0.1604, 0.1278, 0.8838], ["C", "2i", 0.2491, 0.9149, 0.3593], ["C", "2i", 0.2626, 0.9579, 0.0743], ["C", "2i", 0.2701, -0.0033, 0.9367], ["C", "2i", 0.3256, 0.6314, 0.6299], ["C", "2i", 0.3252, 0.3144, 0.4543], ["C", "2i", 0.3592, 0.4412, 0.3561], ["C", "2i", 0.3623, 0.7607, 0.5339], ["C", "2i", 0.4606, 0.2119, 0.5084], ["C", "2i", 0.4634, 0.5357, 0.6847], ["H", "2i", 0.0054, 0.0682, 0.3705], ["H", "2i", 0.0648, 0.7339, 0.8182], ["H", "2i", 0.1648, 0.155, 0.7766], ["H", "2i", 0.191, 0.606, 0.6593], ["H", "2i", 0.2528, 0.5175, 0.3128], ["H", "2i", 0.3435, 0.8494, 0.1099], ["H", "2i", 0.3797, 0.8764, 0.2882], ["H", "2i", 0.4311, 0.1096, 0.5793], ["N", "2i", 0.1238, 0.0194, 0.3042], ["N", "2i", 0.2171, 0.8608, 0.4879], ["Cl", "2i", 0.0993, 0.6128, 0.0853], ["Cl", "2i", 0.1059, 0.2799, 0.5065], ["Cl", "2i", 0.4095, 0.384, 0.8117], ["Cl", "2i", 0.4174, 0.8715, 0.8274]], "relaxed_in": "r²SCAN+rVV10", "starting_structure": "a measured one from the Crystallography Open Database"}, "ground_state": {"method": "r²SCAN+rVV10", "program": "dft", "energy_above_hull_meV_per_atom": 287, "magnetic_order": "none"}, "notes_on_the_results": {"on_the_method": {"known_error": "We have no test on crystals of molecules or on bands as narrow as its electrons' and holes', whose masses depend strongly on the functional, and whose real carriers often hop as small polarons."}}, "run_times": {"this_property": ["r²SCAN+rVV10 single point with band energies, 5 runs (54 atoms, 18 k-points): from 16 s (bands at 50 k-points) to 2.2 min (bands at 320 k-points) on 16 vCPUs, summing to 6.3 min.", "BoltzTraP2, band interpolation and Boltzmann transport (54 atoms, 4 bands, 486 irreducible k-points): 5 s on 4 vCPUs (AMD EPYC).", "Together these used 1.7 vCPU-hours."]}}